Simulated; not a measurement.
{"formula": "Ba2Sr8Zn", "space_group": "C2/m", "property": "Bader charges", "method": {"name": "r²SCAN, with Bader's analysis of the density", "program": "our DFT code", "known_error": "In our tests on over 100 crystals, our DFT code's and VASP's mean charges of an element differed by 0.01 e in the median, and by about 0.3 e at most, in perchlorates, where our DFT code's match a calculation with all the electrons."}, "notes": ["Sites are numbered by element in the order of the structure's list, and are given only where an element's atoms differ by 0.05 e or more.", "A Bader charge is not an oxidation state: in a salt it's usually smaller, and in an alloy it also counts how the atoms share the space.", "Our own script averages the atoms' charges, and gives any maximum of the density on a bond between two like atoms of a non-metal or metalloid to those atoms.", "Electrons between the atoms, as in an electride, count as an atom's unless the density has a maximum there."], "caution": "The crystal's structure or ground state is in some doubt; see the notes after the results.", "values": {"mean_charges_e": {"Ba": 0.52, "Sr": 0.17, "Zn": -2.43}, "charges_of_unlike_sites_e": {"Sr1": 0.5, "Sr2": 0.16, "Sr3": -0.55, "Sr4": 0.58}, "mean_basin_volumes_Å3": {"Ba": 50.5, "Sr": 52.6, "Zn": 67.5}}, "structure": {"cell": {"a": 21.615, "b": 6.604, "c": 8.354, "beta": 98.58}, "sites": [["Ba", "4i", 0.2939, 0, 0.3575], ["Sr", "4i", 0.086, 0, 0.3754], ["Sr", "4i", 0.1288, 0, 0.8835], ["Sr", "4i", 0.3202, 0, 0.8578], ["Sr", "4i", 0.4865, 0, 0.2306], ["Zn", "2a", 0, 0, 0]], "relaxed_in": "r²SCAN", "starting_structure": "a calculated one from the Alexandria database"}, "ground_state": {"method": "r²SCAN", "program": "our DFT code", "energy_above_hull_meV_per_atom": 80, "magnetic_order": "none", "kind_of_order_is_decided_in_this_method": false}, "notes_on_the_results": {"notes": ["The remaining notes are on the crystal's structure and ground state.", "A rougher run with a net moment of 1 μB held in the primitive cell lay 15.2 meV per atom lower, so a state with moments probably lies lower."]}, "run_times": {"this_property": ["Our DFT code, r²SCAN single point with Bader charges (11 atoms, 162 k-points): 11 s on 16 vCPUs (AMD EPYC)."]}}